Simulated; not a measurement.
{"formula": "CsCaIBr2", "space_group": "I4/mcm", "property": "spin–orbit splittings at the band edges", "method": {"name": "r²SCAN with spin–orbit coupling", "program": "dft", "known_error": "In our tests on 11 semiconductors with no atom heavier than tellurium, r²SCAN's split-off energies were typically 5% under the measured ones (in Carrier and Wei, arXiv:cond-mat/0403409), while its gaps are usually too narrow, and its spin splittings have had only one test against measurement (Sakano et al., arXiv:1205.3005)."}, "notes": ["The bands, and so the gap, were made self-consistent with spin–orbit coupling, with no atom moved.", "The crystal has an inversion, which with time reversal keeps every level twofold, so no band's spins are split.", "The remaining notes are on the crystal's structure and ground state.", "The gap of a halide in r²SCAN+rVV10 is typically 25 to 35% too narrow, by our tests.", "With spin–orbit coupling a gap in r²SCAN+rVV10 is usually too narrow, so it needn't be nearer the real one than the gap without."], "values": {"r²SCAN_gap_without_the_coupling_eV": 5.0, "r²SCAN_gap_with_the_coupling_eV": 4.79, "valence_top_at": "Γ", "conduction_bottom_at": "Γ", "valence_spin_splitting_meV": 0, "valence_spin_splitting_coefficient_α_eV_Å": 0, "conduction_spin_splitting_meV": 0, "conduction_spin_splitting_coefficient_α_eV_Å": 0}, "structure": {"cell": {"a": 7.855, "c": 12.43}, "sites": [["Cs", "4b", 0, 0.5, 0.25], ["Ca", "4c", 0, 0, 0], ["I", "4a", 0, 0, 0.25], ["Br", "8h", 0.1889, 0.6889, 0]], "relaxed_in": "r²SCAN+rVV10", "starting_structure": "a calculated one, made by putting other elements into a structure from the Materials Project or the Crystallography Open Database and relaxing it with the learned potential PET-OMat"}, "ground_state": {"method": "r²SCAN+rVV10", "program": "dft", "energy_above_hull_meV_per_atom": 4, "magnetic_order": "none"}, "notes_on_the_results": {"notes": ["Without the coupling, neither edge is a threefold level that lies clear of the other bands, so no split-off energy is given."]}, "run_times": {"this_property": ["r²SCAN single point, 2 runs (10 atoms): 13 s (3×3×3 k-mesh) and 23 s (5×5×5 k-mesh) on 4 vCPUs (Intel Xeon).", "r²SCAN single point with band energies, 2 runs (10 atoms, 3×3×3 k-mesh): 16 s (bands at 15 k-points) and 22 s (bands at 21 k-points) on 4 vCPUs (Intel Xeon).", "r²SCAN+SOC single point with band energies (10 atoms, 3×3×3 k-mesh, with a search for the band edges over many further k-points): 13 s on 16 vCPUs (Intel Xeon).", "Together these used 8.4 vCPU-minutes."]}}